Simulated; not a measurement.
{"formula": "Rb3Ta2AsS11", "space_group": "Cc", "property": "formation and cohesive energy", "units": {"formation energy": "eV per atom", "cohesive energy": "eV per atom"}, "notes": ["The measured volume is a single paper's, mostly at room temperature, and other papers' can differ from it by 1 or 2%.", "These energies are for 0 K, without zero-point motion, and without spin–orbit coupling unless their method names it.", "The starting structure is a measured one from the Crystallography Open Database, with 34 atoms in the primitive cell.", "A method without structure_from relaxed the crystal itself. Its time sums all of its runs on this crystal, with any search of magnetic orders. A method with structure_from starts from that ground state, whose runs its time leaves out, and so does one with relaxed_again_from, which then relaxes the crystal by its own method. Runs on elements and free atoms, which many crystals share, are mostly left out too. Machines differ, so like runs' times can differ severalfold. K-points are counted before symmetry."], "calculated": {"the local density approximation": [{"method": "LDA", "program": "our DFT code", "notes": ["Its PAW files were made for PBE, and in tests two programs' LDA formation energies typically differed by 0.01 eV per atom, and by 0.02 in oxides."], "values": {"formation energy": -0.899}, "volume_above_measured_percent": -6.8, "vCPU_hours": 0.69, "longest_run": "Our DFT code, LDA single point with band energies (34 atoms, 12 k-points, bands at 36 k-points): 57 s on 16 vCPUs (AMD EPYC)"}], "GGAs": [{"method": "BLYP", "program": "our DFT code", "caution": "Some of these results are doubtful; see the notes after them.", "values": {"formation energy": -0.895}, "volume_above_measured_percent": 23.2, "vCPU_hours": 0.73, "longest_run": "Our DFT code, BLYP single point (34 atoms, 48 k-points): 49 s on 16 vCPUs (AMD EPYC)", "notes_on_the_results": {"notes": ["Its relaxation moved far from the starting structure, so its bonding may differ from the real crystal's."]}}, {"method": "PBE", "program": "VASP 6.6.1", "values": {"formation energy": -0.854}, "volume_above_measured_percent": 11.8}, {"method": "PBE", "program": "our DFT code", "values": {"formation energy": -0.859}, "volume_above_measured_percent": 11.8, "vCPU_hours": 0.67, "longest_run": "Our DFT code, PBE single point (34 atoms, 12 k-points, spin-polarised): 35 s on 4 vCPUs (AMD EPYC)"}, {"method": "PBEsol", "program": "our DFT code", "values": {"formation energy": -0.872}, "volume_above_measured_percent": 0.7, "vCPU_hours": 0.63, "longest_run": "Our DFT code, PBEsol single point with band energies (34 atoms, 12 k-points, bands at 45 k-points): 35 s on 16 vCPUs (AMD EPYC)"}, {"method": "PBEsol", "program": "VASP 6.6.1", "values": {"formation energy": -0.868}, "volume_above_measured_percent": 0.4}, {"method": "revPBE", "program": "our DFT code", "caution": "Some of these results are doubtful; see the notes after them.", "values": {"formation energy": -0.817}, "volume_above_measured_percent": 28.8, "vCPU_hours": 0.99, "longest_run": "Our DFT code, revPBE single point with band energies (34 atoms, 12 k-points, bands at 31 k-points): 71 s on 16 vCPUs (AMD EPYC)", "notes_on_the_results": {"notes": ["Its relaxation moved far from the starting structure, so its bonding may differ from the real crystal's."]}}, {"method": "RPBE", "program": "our DFT code", "caution": "Some of these results are doubtful; see the notes after them.", "values": {"formation energy": -0.816}, "volume_above_measured_percent": 29.4, "vCPU_hours": 1.0, "longest_run": "Our DFT code, RPBE single point with band energies (34 atoms, 12 k-points, bands at 59 k-points): 95 s on 16 vCPUs (AMD EPYC)", "notes_on_the_results": {"notes": ["Its relaxation moved far from the starting structure, so its bonding may differ from the real crystal's."]}}], "GGAs with dispersion forces": [{"method": "BEEF-vdW", "program": "VASP 6.6.1", "values": {"formation energy": -0.883}, "volume_above_measured_percent": 11.9}, {"method": "optB86b-vdW", "program": "VASP 6.6.1", "values": {"formation energy": -0.92}, "volume_above_measured_percent": 0.2}, {"method": "optB88-vdW", "program": "VASP 6.6.1", "values": {"formation energy": -0.952}, "volume_above_measured_percent": 2.0}, {"method": "PBE+D3", "program": "our DFT code", "values": {"formation energy": -0.885}, "volume_above_measured_percent": -0.2, "vCPU_hours": 0.63, "longest_run": "Our DFT code, PBE+D3 single point (34 atoms, 12 k-points, spin-polarised): 36 s on 4 vCPUs (AMD EPYC)"}, {"method": "rev-vdW-DF2", "program": "VASP 6.6.1", "values": {"formation energy": -0.911}, "volume_above_measured_percent": 0.7}, {"method": "revPBE+D3", "program": "our DFT code", "values": {"formation energy": -0.885}, "volume_above_measured_percent": -1.7, "vCPU_hours": 0.65, "longest_run": "Our DFT code, revPBE+D3 single point (34 atoms, 12 k-points, spin-polarised): 37 s on 4 vCPUs (AMD EPYC)"}, {"method": "rVV10", "program": "VASP 6.6.1", "values": {"formation energy": -0.897}, "volume_above_measured_percent": 2.2}, {"method": "vdW-DF-cx", "program": "VASP 6.6.1", "values": {"formation energy": -0.907}, "volume_above_measured_percent": -0.6}, {"method": "vdW-DF2", "program": "VASP 6.6.1", "values": {"formation energy": -0.968}, "volume_above_measured_percent": 11.6}, {"method": "vdW-DF3-opt2", "program": "VASP 6.6.1", "values": {"formation energy": -0.914}, "volume_above_measured_percent": -0.8}], "meta-GGAs": [{"method": "MS2", "program": "VASP 6.6.1", "values": {"formation energy": -0.923}, "volume_above_measured_percent": 5.5}, {"method": "revTPSS", "program": "VASP 6.6.1", "notes": ["In our tests this functional took one or more elements, which it isn't run on, to energies that seem too low by over 0.1 eV per atom. A compound could do the same."], "values": {"formation energy": -0.885}, "volume_above_measured_percent": 7.3}, {"method": "r²SCAN", "program": "our DFT code", "values": {"formation energy": -0.997, "cohesive energy": 4.15}, "volume_above_measured_percent": 5.8, "vCPU_hours": 0.82, "longest_run": "Our DFT code, r²SCAN single point with band energies (34 atoms, 12 k-points, bands at 59 k-points): 41 s on 16 vCPUs (AMD EPYC)"}, {"method": "r²SCAN", "program": "VASP 6.6.1", "values": {"formation energy": -0.998, "cohesive energy": 4.12}, "volume_above_measured_percent": 5.7}, {"method": "r²SCAN", "program": "ABINIT 10.8.3", "values": {"formation energy": -0.998}, "volume_above_measured_percent": 6.4}, {"method": "r²SCAN+D3", "program": "our DFT code", "values": {"formation energy": -1.002}, "volume_above_measured_percent": 0.8, "vCPU_hours": 0.71, "longest_run": "Our DFT code, r²SCAN+D3 single point with band energies (34 atoms, 12 k-points, bands at 59 k-points): 39 s on 16 vCPUs (AMD EPYC)"}, {"method": "r²SCAN+D4", "program": "our DFT code", "values": {"formation energy": -0.993}, "volume_above_measured_percent": 2.6, "vCPU_hours": 0.71, "longest_run": "Our DFT code, r²SCAN+D4 single point with band energies (34 atoms, 12 k-points, bands at 59 k-points): 37 s on 16 vCPUs (AMD EPYC)"}, {"method": "r²SCAN+rVV10", "program": "our DFT code", "values": {"formation energy": -1.0, "cohesive energy": 4.3}, "volume_above_measured_percent": 0.6, "vCPU_hours": 0.87, "longest_run": "Our DFT code, r²SCAN+rVV10 single point with band energies (34 atoms, 12 k-points, bands at 59 k-points): 54 s on 16 vCPUs (AMD EPYC)"}, {"method": "r²SCAN+rVV10, corrected for spin–orbit coupling", "program": "our DFT code", "structure_from": "r²SCAN+rVV10", "spin_orbit_shift_from": {"formation energy": "r²SCAN+rVV10+SOC in our DFT code"}, "values": {"formation energy": -0.997}, "vCPU_hours": 0.22, "longest_run": "Our DFT code, r²SCAN+rVV10+SOC single point with band energies (34 atoms, 8 k-points, bands at 14 k-points): 50 s on 16 vCPUs (AMD EPYC)"}, {"method": "r²SCAN, corrected for spin–orbit coupling", "program": "our DFT code", "structure_from": "r²SCAN", "spin_orbit_shift_from": {"formation energy": "r²SCAN+SOC in our DFT code"}, "values": {"formation energy": -0.994}, "vCPU_hours": 0.19, "longest_run": "Our DFT code, r²SCAN+SOC single point with band energies (34 atoms, 8 k-points, bands at 13 k-points): 42 s on 16 vCPUs (AMD EPYC)"}], "hybrid functionals": [{"method": "B3LYP", "program": "our DFT code", "values": {"formation energy": -0.983}, "volume_above_measured_percent": 18.2, "vCPU_hours": 2.8, "longest_run": "Our DFT code, B3LYP relaxation (34 atoms, 9 k-points, 10 steps): 2.7 min on 32 vCPUs (Intel Xeon)"}, {"method": "HSE06", "program": "our DFT code", "values": {"formation energy": -0.941}, "volume_above_measured_percent": 9.6, "vCPU_hours": 2.9, "longest_run": "Our DFT code, HSE06 relaxation (34 atoms, 9 k-points, 9 steps): 2.2 min on 32 vCPUs (Intel Xeon)"}, {"method": "HSE06", "program": "VASP 6.6.1", "values": {"formation energy": -0.931}, "volume_above_measured_percent": 9.6}, {"method": "HSE06+D3", "program": "our DFT code", "values": {"formation energy": -0.967}, "volume_above_measured_percent": -4.2, "vCPU_hours": 2.0, "longest_run": "Our DFT code, HSE06+D3 relaxation (34 atoms, 9 k-points, 8 steps): 87 s on 32 vCPUs (Intel Xeon)"}, {"method": "HSEsol", "program": "our DFT code", "values": {"formation energy": -0.958}, "volume_above_measured_percent": 1.8, "vCPU_hours": 11, "longest_run": "Our DFT code, HSEsol relaxation (34 atoms, 9 k-points, 7 steps): 15 min on 32 vCPUs (Intel Xeon)"}, {"method": "PBE0", "program": "our DFT code", "values": {"formation energy": -0.954}, "volume_above_measured_percent": 9.3, "vCPU_hours": 2.4, "longest_run": "Our DFT code, PBE0 relaxation (34 atoms, 9 k-points, 9 steps): 2.0 min on 32 vCPUs (AMD EPYC)"}, {"method": "r²SCAN0", "program": "our DFT code", "values": {"formation energy": -1.038}, "volume_above_measured_percent": 5.3, "vCPU_hours": 2.2, "longest_run": "Our DFT code, r²SCAN0 relaxation (34 atoms, 9 k-points, 9 steps): 92 s on 32 vCPUs (AMD EPYC)"}, {"method": "r²SCANh", "program": "our DFT code", "values": {"formation energy": -1.014}, "volume_above_measured_percent": 5.6, "vCPU_hours": 2.4, "longest_run": "Our DFT code, r²SCANh relaxation (34 atoms, 9 k-points, 7 steps): 1.7 min on 32 vCPUs (Intel Xeon)"}, {"method": "HSE06, corrected for spin–orbit coupling", "program": "our DFT code", "structure_from": "HSE06", "spin_orbit_shift_from": {"formation energy": "r²SCAN+SOC in our DFT code"}, "values": {"formation energy": -0.939}, "vCPU_hours": 2.7, "longest_run": "Our DFT code, HSE06+SOC single point with band energies (34 atoms, 4 k-points, bands at 3 k-points): 9.2 min on 16 vCPUs (AMD EPYC)"}]}, "without_a_value": [{"methods": ["AM05 in VASP"], "why": "It ran, and gave no value of this that we count. Its report says: Elemental S couldn't be calculated in AM05, so there is no formation energy."}, {"methods": ["LAK in VASP"], "why": "It gave no result. The electrons did not reach self-consistency."}, {"methods": ["SCAN in VASP"], "why": "Our set-up doesn't run it."}, {"methods": ["r²SCAN-L in VASP"], "why": "Our set-up doesn't run it."}, {"methods": ["OFR2 in VASP"], "why": "Our set-up doesn't run it."}], "notes_on_the_results": {"notes_on_several_methods": [{"methods": ["r²SCAN", "r²SCAN, corrected for spin–orbit coupling"], "note": "Its formation energy is from bcc Rb (space group Im-3m), bcc Ta (space group Im-3m), black As (space group Cmce, not its usual form) and orthorhombic S₈ (space group Fddd)."}]}}